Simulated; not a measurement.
{"formula": "ScPuO5", "space_group": "C2/c", "property": "relaxed structure and formation energy", "method": {"name": "r²SCAN", "program": "dft", "known_error": "On compounds of Pa to Cm in our tests, with or without rVV10, it missed over 50 measured formation enthalpies by 0.07 to 0.08 eV per atom and 147 volumes by 2.2% on average."}, "notes": ["A learned potential took the relaxation's first steps, and DFT finished it. No distortion of lower symmetry was looked for, except any that an order of spins or orbitals brings, so the crystal may be unstable against one.", "The values with spin–orbit coupling rest on a further run, with no atom moved and the spins started along c. All the others leave it out. With Pa to Cm we haven't tested the coupling's effect on the formation energy against measurement, and it can differ much between functionals and between programs.", "The hull is built from a list of measured and predicted phases of these elements, in the same method. Most of those were relaxed by a learned potential and then loosely by DFT, which in a few left the potential's cell as it was.", "In our tests the cohesive energies of 22 transition metals missed by 0.4 eV per atom on average, and a compound carries its elements' errors in proportion.", "In our tests the cohesive energies of Th to Cm missed by up to 1 eV per atom.", "The density takes Pu's mass number as 244.", "A label such as O1 counts that element's sites, in the structure's order.", "Our list of phases has no other structure of this formula, so none was compared.", "A partly filled 5f shell has several states in r²SCAN, and a calculation can end in one that is up to 0.1 eV per atom above the lowest, with another gap and another ranking of the magnetic orders.", "The moments on plutonium are the spins alone, without the orbital moment, which opposes the spin and is usually as large or larger. The real moments on plutonium, and their order, may be quite different, or they may vanish.", "Plutonium has no stable isotope, so this crystal is radioactive.", "Its gap is called direct or indirect in the zone of the magnetic cell, which is twice as large as the crystal's primitive cell and folds its bands. r²SCAN puts the filled 5f levels of plutonium too high and the empty ones too low, so the real gap may be much wider than r²SCAN's, as it was by 1.5 to 2 eV in our tests of three dioxides.", "With spin–orbit coupling a gap in r²SCAN is usually too narrow, so it needn't be nearer the real one than the gap without.", "r²SCAN can choose the wrong magnetic order, or give one to a crystal that really has none."], "structure": {"cell": {"a": 8.88, "b": 6.203, "c": 7.956, "beta": 117.2}, "sites": [["Sc", "4e", 0, 0.4671, 0.25], ["Pu", "4a", 0, 0, 0], ["O", "4e", 0, 0.1369, 0.25], ["O", "8f", 0.0145, 0.3042, 0.9489], ["O", "8f", 0.2357, 0.0212, 0.6266]], "relaxed_in": "r²SCAN", "before_relaxation": {"source": "a calculated one from the Alexandria database", "space_group": "C2/c", "cell": {"a": 8.976, "b": 6.266, "c": 8.019, "beta": 117.06}, "sites": [["Sc", "4e", 0, 0.4674, 0.25], ["Pu", "4a", 0, 0, 0], ["O", "4e", 0, 0.1363, 0.25], ["O", "8f", 0.0131, 0.304, 0.947], ["O", "8f", 0.2371, 0.0197, 0.6259]]}}, "values": {"formation_energy_eV_per_atom": -2.805, "energy_above_hull_meV_per_atom": 113, "cohesive_energy_eV_per_atom": 5.87, "band_gap_eV": 1.66, "gap_is_direct": false, "least_direct_gap_eV": 1.75, "density_g_per_cm3": 6.29, "volume_Å3_per_atom": 13.92, "magnetic_order": "antiferromagnetic", "kind_of_order_is_decided_in_this_method": true, "net_moment_μB_per_formula_unit": 0.0, "formation_energy_with_spin_orbit_eV_per_atom": -2.892, "band_gap_with_spin_orbit_eV": 1.37, "dimensions_of_bonding": 3, "is_polar": false, "nearest_neighbours_Å": {"Pu–O": 1.87, "Sc–O": 2.05}, "neighbours": {"Sc": "7 O (5 at 2.05 to 2.09 and 2 at 2.66 Å) [distorted ScO₇ pentagonal bipyramid]", "Pu": "6 O (2 at 1.87, 2 at 1.95 and 2 at 2.16 Å) [PuO₆ octahedron, uneven bonds, angles 81 to 99°]", "O1": "1 Sc at 2.05 Å and 2 Pu at 2.16 Å", "O2": "1 Pu at 1.95 Å and 2 Sc at 2.08 and 2.66 Å", "O3": "1 Pu at 1.87 Å and 1 Sc at 2.09 Å"}, "shortest_distances_of_other_pairs_Å": {"Sc–Pu": 3.51, "Pu–Pu": 3.98, "Sc–Sc": 4.0}, "lowest_mixture_of_other_formulas": [{"formula": "PuO2", "space_group": "Fm-3m", "share_of_atoms": 0.429, "formation_energy_eV_per_atom": -3.581, "structure_is_from": "the Materials Project"}, {"formula": "Sc2O3", "space_group": "Ia-3", "share_of_atoms": 0.357, "formation_energy_eV_per_atom": -3.857, "structure_is_from": "the Materials Project"}, {"formula": "O2", "space_group": "C2/m", "share_of_atoms": 0.214, "formation_energy_eV_per_atom": -0.028, "structure_is_from": "the Materials Project"}], "energy_above_that_mixture_meV_per_atom": 113}, "notes_on_the_results": {"notes": ["Through its 7 O, Sc shares edges with 2 Sc and 2 Pu, and corners with 4 Pu. Through its 6 O, Pu shares edges with 2 Sc, and corners with 4 Sc and 2 Pu (Pu–O–Pu 134°).", "The formation energy is relative to hcp Sc (ferromagnetic in r²SCAN, unlike the real metal; the moments lower that metal by about 40 meV per Sc atom), distorted δ-Pu (not its usual form, antiferromagnetic in r²SCAN, unlike the real metal) and O₂ molecules."]}, "run_times": {"relaxation_and_ground_state": ["The learned potential PET-OMat, first guess at the structure, which DFT may not use (14 atoms): 6 s on 4 vCPUs (AMD EPYC).", "r²SCAN single point, 6 runs (14 atoms, 60 k-points): from 11 s (spin-polarised, light settings) to 39 s (spin-polarised) on 4 vCPUs (Intel Xeon), summing to 1.9 min.", "r²SCAN single point, 20 runs (spin-polarised): from 12 s (14 atoms, 60 k-points, light settings) to 1.8 min (28 atoms, 30 k-points, light settings) on 16 vCPUs, summing to 13 min.", "r²SCAN relaxation (14 atoms, 60 k-points, spin-polarised, 7 steps): 39 s on 16 vCPUs (Intel Xeon).", "r²SCAN single point with band energies, 4 runs (28 atoms, spin-polarised): from 43 s (24 k-points, bands at 13 k-points) to 2.1 min (126 k-points, bands at 90 k-points) on 16 vCPUs (Intel Xeon), summing to 6.1 min.", "r²SCAN+SOC single point with band energies, 2 runs (28 atoms, 24 k-points): 4.9 min (bands at 13 k-points) and 51 min (with a search for the band edges over many further k-points) on 16 vCPUs (Intel Xeon).", "Together these used 21 vCPU-hours."]}}